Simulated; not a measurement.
{"formula": "Pd", "space_group": "P6_3/mmc", "property": "magnetic ordering temperature, exchange couplings and magnons", "method": {"name": "r²SCAN linear response, with a classical Monte Carlo", "program": "The DFT code and UppASD 6.0.2"}, "notes": ["The spins are turned slightly, with all the electrons free to relax, and the energy is mapped on E = −Σ J e·e over pairs of unit vectors, so a positive J favours parallel spins.", "The Curie–Weiss temperature is much rougher than an ordering temperature, and can have the wrong sign where couplings compete.", "A coupling's neighbours are the number of such pairs that an atom of its first site has, on average."], "caution": "Some of these results are doubtful; see the notes after them.", "structure": {"cell": {"a": 2.749, "c": 4.594}, "sites": [["Pd", "2c", "1/3", "2/3", 0.25]], "relaxed_in": "r²SCAN", "starting_structure": "a calculated one from the Alexandria database"}, "values": {"curie_temperature_K": 430, "mean_field_temperature_K": 513, "curie_weiss_temperature_K": 513, "model_keeps_the_order": true, "magnon_bandwidth_meV": 863, "mean_spins_with_what_they_induce_μB": {"Pd": 0.42}, "chief_couplings": [{"pair": "Pd–Pd", "distance_Å": 2.75, "neighbours": 6, "J_meV": 10.8}, {"pair": "Pd–Pd", "distance_Å": 2.79, "neighbours": 6, "J_meV": 7.2}, {"pair": "Pd–Pd", "distance_Å": 3.92, "neighbours": 6, "J_meV": 1.6}, {"pair": "Pd–Pd", "distance_Å": 4.79, "neighbours": 12, "J_meV": -0.5}, {"pair": "Pd–Pd", "distance_Å": 5.35, "neighbours": 12, "J_meV": 0.45}, {"pair": "Pd–Pd", "distance_Å": 5.5, "neighbours": 6, "J_meV": 3.2}, {"pair": "Pd–Pd", "distance_Å": 9.19, "neighbours": 2, "J_meV": 0.8}]}, "measured": ["Measured on Pd (fcc, Fm-3m): Curie-Weiss temperature -228 K (from high-temperature Curie-Weiss fit).", "Measured on Pd (Fm-3m): Curie-Weiss temperature -578 K (fitted above 1000 K)."], "ground_state": {"method": "r²SCAN", "program": "dft", "energy_above_hull_meV_per_atom": 33, "magnetic_order": "ferromagnetic"}, "notes_on_the_results": {"notes": ["In this calculation it is a metal.", "All of one atom's couplings add up to: Pd +133 meV. The model fades them out between 12 and 24 Å, and each sum is of the faded ones, though the chief couplings are given whole.", "In the model this order is stable against every small turn, so no spiral, canting or other order lies lower.", "Moments this small change their size as they turn, which the model leaves out, so the temperatures may be wrong by a factor of two or more.", "The magnons are from linear spin-wave theory without anisotropy, and the stiffness D of ħω = Dq² is 879 meV Å², the geometric mean of three principal values that run from 760 to 950. That is an exchange stiffness A of 9.8 pJ/m. But the long waves depend too much on distant couplings for that to be given as a value. The higher magnons would be broadened by the electrons' spin flips. The model holds these small moments at a fixed size, so its magnons may be far off.", "The response is on a k-mesh of 8,064 points, with a smearing of 0.1 eV.", "A metal's distant couplings converge slowly. In our test on 142 metals of up to 16 atoms, by the force theorem, a k-mesh 1.5 times as fine, with the couplings faded out by 36 Å, changed the mean-field temperature by a median 1%. It changed those stiffnesses and magnon speeds that we would give as values by a median 3%, and one in ten by over 14%, and it reversed the order's stability against small turns in 9 of the metals.", "The remaining notes are on the crystal's structure and ground state.", "Another structure of this formula, a measured one (COD 9008478) in space group Fm-3m, lies 33 meV per atom below the crystal.", "DFT often gives a metal weak moments that the real one lacks, so this one's may not be real."]}, "run_times": {"this_property": ["r²SCAN single point (2 atoms, 600 k-points, spin-polarised, light settings): 6 s on 4 vCPUs (AMD EPYC).", "r²SCAN single point with exchange couplings (2 atoms, 8,064 k-points, spin-polarised): 5.9 min on 4 vCPUs (Intel Xeon).", "UppASD, classical Heisenberg Monte Carlo temperature scan with the model's ground state and spin waves (2 spins and 3,880 couplings per cell, supercells of some thousands of spins): 12 min on 4 vCPUs (AMD EPYC).", "Together these used 71 vCPU-minutes."]}}